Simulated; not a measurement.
{"formula": "Ba3SrBi2O9", "space_group": "P-3m1", "property": "Seebeck coefficient against doping and temperature", "of": {"carriers": "electrons"}, "method": {"name": "Boltzmann equation at a constant relaxation time, on r²SCAN's bands with spin–orbit coupling", "program": "The DFT code and BoltzTraP2 26.3.1", "known_error": "In our tests on 18 doped crystals with gaps under 1 eV in r²SCAN, it missed 76 measured coefficients by 24 μV/K in the median, and nine in ten by under 100."}, "notes": ["BoltzTraP2 interpolated the bands from 126 k-points that symmetry leaves distinct, and misses further points near the edges by about 2 meV.", "Each mass is that of one parabolic band with as many electrons and the same conductivity or Seebeck coefficient. Those are of the electrons alone, and count the undoped crystal's own among them.", "The values without an axis are for grains of all orientations side by side.", "While one sign of carrier conducts, the coefficient depends on how the relaxation time changes with energy, and not on its length. The second set of values has scattering in proportion to the density of states, which in doped crystals missed measurements by more, nearly always falling short, and sometimes had the wrong sign.", "The highest power factor is sought among the dopings of 10¹⁷ to 10²¹ per cm³ that give the coefficient the carriers' own sign, and leave the Fermi level within 0.5 eV of the gap.", "Doping only moves the Fermi level in the static crystal's bands, which is crude at 10²¹ per cm³. Phonon drag and polarons are left out, and whether the crystal can be so doped or so heated isn't calculated."], "caution": "Some of these results are doubtful; see the notes after them.", "structure": {"cell": {"a": 6.138, "c": 7.64}, "sites": [["Ba", "1a", 0, 0, 0], ["Ba", "2d", "1/3", "2/3", 0.3271], ["Sr", "1b", 0, 0, 0.5], ["Bi", "2d", "1/3", "2/3", 0.8348], ["O", "3e", 0.5, 0, 0], ["O", "6i", 0.1734, 0.8266, 0.6898]], "relaxed_in": "r²SCAN", "starting_structure": "a calculated one from the Alexandria database"}, "values": {"net_doping_per_cm3": [1e+18, 1e+19, 1e+20, 1e+21], "seebeck_coefficient_microvolt_per_K": {"300 K": [-320, -141, -40, null], "600 K": [-405, -222, -78, null], "900 K": [-297, -262, -112, null]}, "seebeck_coefficient_with_scattering_by_density_of_states_microvolt_per_K": {"300 K": [-268, -100, -18, null], "600 K": [-354, -170, -38, null], "900 K": [-302, -211, -60, null]}, "seebeck_coefficient_by_axis_microvolt_per_K": {"a": {"300 K": [-321, -142, -41, null], "600 K": [-407, -224, -80, null], "900 K": [-301, -266, -116, null]}, "c": {"300 K": [-317, -139, -36, null], "600 K": [-399, -216, -69, null], "900 K": [-285, -252, -98, null]}}, "conductivity_over_relaxation_time_1e18_per_ohm_m_s": {"300 K": [0.11, 1.0, 8.6, null], "600 K": [0.1, 0.97, 8.4, null], "900 K": [0.34, 0.98, 8.1, null]}, "conductivity_over_relaxation_time_by_axis_1e18_per_ohm_m_s": {"a": {"300 K": [0.12, 1.1, 9.7, null], "600 K": [0.11, 1.1, 9.5, null], "900 K": [0.38, 1.1, 9.3, null]}, "c": {"300 K": [0.086, 0.83, 6.3, null], "600 K": [0.081, 0.76, 6.1, null], "900 K": [0.26, 0.75, 5.7, null]}}, "undoped_seebeck_coefficient_microvolt_per_K": {"600 K": -426, "900 K": -287}, "undoped_seebeck_coefficient_with_scattering_by_density_of_states_microvolt_per_K": {"600 K": -500, "900 K": -316}, "undoped_seebeck_coefficient_by_axis_microvolt_per_K": {"a": {"600 K": -429, "900 K": -291}, "c": {"600 K": -418, "900 K": -274}}, "undoped_conductivity_over_relaxation_time_1e18_per_ohm_m_s": {"600 K": 0.02, "900 K": 0.3}, "undoped_conductivity_over_relaxation_time_by_axis_1e18_per_ohm_m_s": {"a": {"600 K": 0.022, "900 K": 0.33}, "c": {"600 K": 0.016, "900 K": 0.23}}, "undoped_carriers_of_each_sign_per_cm3": {"600 K": 1.9e+17, "900 K": 3e+18}, "fermi_level_above_the_conduction_band_bottom_eV": {"300 K": [-0.03, 0.05, 0.27, null], "600 K": [-0.11, 0.02, 0.26, null], "900 K": [-0.13, -0.03, 0.24, null]}, "conductivity_mass_in_electron_masses": {"300 K": [0.27, 0.27, 0.33, null], "600 K": [0.28, 0.29, 0.34, null], "900 K": [0.3, 0.31, 0.35, null]}, "seebeck_mass_in_electron_masses": {"300 K": [0.26, 0.26, 0.29, null], "600 K": [0.27, 0.27, 0.29, null], "900 K": [0.28, 0.28, 0.3, null]}, "highest_power_factor_over_relaxation_time_1e10_W_per_m_K2_s": {"300 K": 2.1, "600 K": 5.7, "900 K": 10}, "doping_at_that_power_factor_per_cm3": {"300 K": 1e+19, "600 K": 3e+19, "900 K": 7e+19}, "seebeck_coefficient_at_that_power_factor_microvolt_per_K": {"300 K": -134, "600 K": -134, "900 K": -134}, "gap_of_these_bands_eV": 0.66}, "ground_state": {"method": "r²SCAN", "program": "dft", "energy_above_hull_meV_per_atom": 13, "magnetic_order": "none"}, "notes_on_the_results": {"notes": ["The undoped crystal's own electrons and holes change the coefficient by 10 μV/K or more up to 10¹⁹ per cm³ at 900 K, and the second set's often at heavier doping and lower temperature too. Those values hang on the gap, and on giving electrons and holes the same relaxation time. r²SCAN usually makes a gap too narrow.", "The bands have a gap of 0.66 eV, against a gap of 0.67 eV without spin–orbit coupling.", "Within 0.3 eV of their bottom, the conduction bands have minima at Γ (one valley).", "The undoped values hang on the gap, and the coefficient above all on the assumption that electrons and holes have the same relaxation time. At 300 K the gap is too wide for the sums to give them.", "A null Seebeck coefficient at one doping is where the Fermi level would lie over 0.5 eV beyond the gap, which wasn't calculated.", "The remaining notes are on the crystal's structure and ground state.", "The crystal lies 13 meV per atom above another structure of this formula, one from our own calculations in space group C2.", "At its size, the gap in r²SCAN is typically 20 to 40% too narrow, by our tests, and can be under half the real one."]}, "run_times": {"this_property": ["r²SCAN+SOC single point with band energies, 3 runs (15 atoms, 100 k-points): from 18 s (bands at 29 k-points) to 59 s (bands at 109 k-points) on 16 vCPUs (Intel Xeon), summing to 97 s.", "BoltzTraP2, band interpolation and Boltzmann transport (15 atoms, 15 bands, 126 irreducible k-points): 4 s on 4 vCPUs (AMD EPYC).", "BoltzTraP2, band interpolation and search for valleys (15 atoms, 15 bands, 126 irreducible k-points): 2 s on 4 vCPUs (AMD EPYC).", "Together these used 26 vCPU-minutes."]}}